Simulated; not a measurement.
{"formula": "BaAg2SiO4", "space_group": "I-42m", "property": "effective masses", "method": {"name": "r²SCAN without spin–orbit coupling or phonons, as the bare bands' conductivity masses, averaged over each edge's carriers at 300 K", "program": "The DFT code and BoltzTraP2 26.3.1"}, "notes": ["A carrier's mass is the harmonic mean over directions.", "The distance to the next band is the least at one k-point, among the states within 0.1 eV of the edge.", "Coordinates of k are in the reciprocal axes of the conventional cell.", "The remaining notes are on the crystal's structure and ground state.", "r²SCAN puts Cu's and Ag's filled d levels too high, so such a compound's gap is typically 0.8 to 1.5 eV too narrow, and can close."], "caution": "Some of these results are doubtful; see the notes after them.", "values": {"electron_mass_mₑ": 0.37, "electron_masses_by_direction_mₑ": {"in the ab plane": 0.34, "along c": 0.44}, "electron_density_of_states_mass_mₑ": 0.36, "effective_density_of_conduction_states_at_300_K_per_cm3": 5.5e+18, "conduction_bottom_at": "Γ", "distance_to_the_next_conduction_band_eV": 2.66, "hole_mass_mₑ": 1.1, "hole_masses_by_direction_mₑ": {"in the ab plane": 0.97, "along c": 1.8}, "hole_density_of_states_mass_mₑ": 1.1, "effective_density_of_valence_states_at_300_K_per_cm3": 3e+19, "valence_top_at": "zone-boundary point k = (0, 0, 1)", "distance_to_the_next_valence_band_eV": 1.05}, "structure": {"cell": {"a": 5.828, "c": 6.917}, "sites": [["Ag", "4d", 0, 0.5, 0.25], ["Ba", "2a", 0, 0, 0], ["Si", "2b", 0, 0, 0.5], ["O", "8i", 0.1639, 0.1639, 0.3643]], "relaxed_in": "r²SCAN", "starting_structure": "a calculated one from the Open Quantum Materials Database"}, "ground_state": {"method": "r²SCAN", "program": "dft", "energy_above_hull_meV_per_atom": 65, "magnetic_order": "none"}, "notes_on_the_results": {"notes": ["The gap of these bands, 1.07 eV, is well under HSE06's with spin–orbit coupling, 2.06, so their edges may be other states than the real ones, or have other shapes."], "on_the_method": {"known_error": "These bands' gap is far from HSE06's, which our tests don't cover, and a light band's mass can then be off by a factor of two or more."}}, "run_times": {"this_property": ["r²SCAN single point with band energies, 4 runs (8 atoms, 72 k-points): from 9 s (bands at 50 k-points) to 18 s (bands at 136 k-points) on 4 vCPUs (AMD EPYC), summing to 50 s.", "r²SCAN single point with band energies, 2 runs (8 atoms, 72 k-points, bands at 320 k-points): 10 to 13 s each on 16 vCPUs (AMD EPYC).", "BoltzTraP2, band interpolation and Boltzmann transport (8 atoms, 2 bands, 254 irreducible k-points): 11 s on 4 vCPUs (Intel Xeon).", "Together these used 10 vCPU-minutes."]}}